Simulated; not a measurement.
{"formula": "Nb2SnC", "space_group": "C2/m", "property": "Bader charges", "method": {"name": "r²SCAN, with Bader's analysis of the density", "program": "our DFT code", "known_error": "In our tests on over 100 crystals, our DFT code's and VASP's mean charges of an element differed by 0.01 e in the median, and by about 0.3 e at most, in perchlorates, where our DFT code's match a calculation with all the electrons."}, "notes": ["A Bader charge is not an oxidation state: in a salt it's usually smaller, and in an alloy it also counts how the atoms share the space.", "Our own script averages the atoms' charges, and gives any maximum of the density on a bond between two like atoms of a non-metal or metalloid to those atoms.", "Electrons between the atoms, as in an electride, count as an atom's unless the density has a maximum there.", "The values leave out spin–orbit coupling."], "caution": "The crystal's structure or ground state is in some doubt; see the notes after the results.", "structure": {"cell": {"a": 5.63, "b": 3.182, "c": 7.622, "beta": 109.22}, "sites": [["Nb", "4i", 0.2406, 0, 0.6617], ["Sn", "2a", 0, 0, 0], ["C", "2d", 0, 0.5, 0.5]], "relaxed_in": "r²SCAN", "starting_structure": "a calculated one from the Alexandria database"}, "values": {"mean_charges_e": {"Nb": 1.25, "Sn": -0.6, "C": -1.9}, "mean_basin_volumes_Å3": {"Nb": 14.2, "Sn": 24.5, "C": 11.5}}, "ground_state": {"method": "r²SCAN", "program": "our DFT code", "energy_above_hull_meV_per_atom": 53, "magnetic_order": "none"}, "notes_on_the_results": {"notes": ["The remaining notes are on the crystal's structure and ground state.", "The crystal lies 53 meV per atom above another structure of this formula, one from the Materials Project in space group P6_3/mmc."]}, "run_times": {"this_property": ["Our DFT code, r²SCAN single point with Bader charges (4 atoms, 3,528 k-points): 6 s on 16 vCPUs (AMD EPYC)."]}}